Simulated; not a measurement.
{"fragment": "C2H2", "formula": "C2H2", "face": "tetragonal MoSi₂(110)", "about": "Part of a network of reactions for the thermal atomic layer deposition of MoSi2 on itself. The slab was cut from the crystal at rev-vdW-DF2's lattice (a = 3.215, c = 7.867 Å), and is 6.8 Å thick, with its lowest 50% of atoms held and Mo and Si outermost. In rev-vdW-DF2 its surface energy is 8% above that of the lowest face that was tried, (112), at chemical potentials midway between those of the film's equilibria with its two neighbouring solids. In rev-vdW-DF2's tests of this slab with Cl, CO and an adatom, a finer k-mesh than the energies' moved an energy of adsorption by up to 0.005 eV (0.2%), a wider cell (where the site was the same) by 0.007 eV (0.3%), and more held layers by 0.04 eV (2.1%), where the percentages are of those energies' mean size. The film is taken to be this form of the crystal, though it may grow in another, or be amorphous.", "method": "Plane-wave PAW DFT. rev-vdW-DF2 made the structures and vibrations, from starts that learned potentials proposed, and r²SCAN+rVV10, optB88-vdW and RPBE are single points on those structures. optB88-vdW is close kin to rev-vdW-DF2, so their agreement shows little, and RPBE has no dispersion, so it binds large fragments too weakly. A star marks what is adsorbed. Each fragment is alone in its cell on a clean face, where a film that grows is crowded and rough. Energies are electronic, with no zero-point energy unless they say so. The slab is Mo28Si56, with its lowest 42 atoms held, in a cell of 1.25 nm² by 22.5 Å, with a dipole correction. Its k-mesh is 2×2 shifted for structures and 3×3 for energies, which are extrapolated from a Gaussian smearing of 0.2 eV. Each energy had a search for lower electronic states. rev-vdW-DF2's also tested for a magnet, and the other methods have spin only where it found one. Free molecules and solids were relaxed in rev-vdW-DF2 too, in cells and meshes of their own, and each method has one cutoff for them and the slab. Atoms count as bonded within 1.22 times the sum of their covalent radii plus 0.1 Å, and hollows of different stacking aren't told apart. Wavenumbers are with the slab held still, so by the reduced mass the stretch of a bond to one of its atoms is too low, by up to about half where that atom is much the lighter.", "search": "The learned potential PET-MAD relaxed 40 starts, which were made by docking it at random sites. It then tried 16 changes to the lowest. Another learned potential relaxed 96 more starts. DFT relaxed 4 of the proposed structures.", "known_errors": ["Against 9 binding energies of H, O and small molecules on Ru, Rh and Ir, derived from measurements, the mean absolute error was 0.33 eV (29% of the mean size) in rev-vdW-DF2, 0.49 (43%) in r²SCAN+rVV10, 0.33 (29%) in optB88-vdW and 0.29 (25%) in RPBE. In rev-vdW-DF2, all of them were too strong. RPBE's error is mostly that of NH₃ and two alkanes, which it binds too weakly or not at all. In rev-vdW-DF2, 7 differences between them of over 0.2 eV (0.61 on average) were 25% off, and 100% had the right sign. So rev-vdW-DF2 missed our pass mark (0.2 eV and 25%, with differences under 50% off and 85% right in sign). Trends between faces are barely tested. No measured case had a halogen, a precursor or a large ligand, or was on Mo or a compound.", "A random 75 early fragments were searched again, about three times as hard and from another seed. In rev-vdW-DF2 that found a state over 0.1 eV lower (3% of a mean formation energy) in 6 of them, by at most 0.8 eV. The larger ones among them had had about 50 to 65 starts on PET-MAD, where later ones have 112."], "adsorption_energy_eV": {"reaction": "C2H2(g) → C2H2*", "rev-vdW-DF2": -3.12, "r²SCAN+rVV10": -3.34, "optB88-vdW": -3.03, "RPBE": -2.4, "range": "0.94 eV, 32% of their mean size (0.31 eV without RPBE)", "signs": "agree"}, "formation_energy_eV": {"reaction": "2 CH4(g) → C2H2* + 3 H2(g)", "rev-vdW-DF2": 1.38, "r²SCAN+rVV10": 1.57, "optB88-vdW": 1.4, "RPBE": 2.13, "range": "0.75 eV, 46% of their mean size (0.19 eV without RPBE)", "signs": "agree"}, "desorption": {"about": "Whole, by detailed balance with an ideal gas, assuming that every collision sticks with no barrier, on 15 sites a nm². It may react sooner. The adsorbate's atoms vibrate harmonically on a rigid slab, with imaginary modes and those under 50 cm⁻¹ raised to that, which understates the entropy of what is loosely bound.", "°C": [200, 300, 400], "rev-vdW-DF2_zero_point_change_on_adsorbing_eV": 0.11, "free_energy_of_adsorption_at_10_Pa_eV": {"rev-vdW-DF2": [-1.82, -1.55, -1.29], "r²SCAN+rVV10": [-2.03, -1.77, -1.5], "optB88-vdW": [-1.72, -1.46, -1.19], "RPBE": [-1.1, -0.83, -0.57]}, "log10_rate_constant_per_s": {"rev-vdW-DF2": [-15.1, -9.5, -5.5], "r²SCAN+rVV10": [-17.4, -11.4, -7.1], "optB88-vdW": [-14.1, -8.6, -4.8], "RPBE": [-7.5, -3.2, -0.1], "range": [9.9, 8.2, 7.0], "range_without_RPBE": [3.3, 2.8, 2.3]}}, "in_rev-vdW-DF2": {"bonded": "C to 1 Mo and 1 Si (×2)", "bonds_to_the_slab_Å": {"C1–Si(s)": [1.88], "C1–Mo(s)": [2.29], "C3–Si(s)": [1.88], "C3–Mo(s)": [2.29]}, "own_bonds_Å": {"C1–H2": 1.1, "C1–C3": 1.41, "C3–H4": 1.1}, "bader_charge_e": -1.67, "bader_charges_e": {"C1": -0.88, "H2": 0.04, "C3": -0.88, "H4": 0.04}, "work_function_eV": {"clean": 4.45, "with_it": 4.33}, "d_band_centre_of_the_bonded_atoms_when_clean_eV": -0.11, "largest_move_of_a_slab_atom_Å": 0.24, "wavenumbers_cm-1": "301 334 438 538 628 705 797 960 1159 1241 3012 3029", "poses_and_their_eV_above_it_on_the_structures_mesh": [["C to 1 Mo and 1 Si (×2)", 0.0], ["C to 1 Mo and 1 Si (×2)", 0.47], ["C to 1 Mo and 2 Si (×2)", 0.57]], "structure_Å": "C1 0.00 0.00 1.56; H2 0.68 0.24 2.39; C3 -1.39 0.27 1.56; H4 -1.92 0.74 2.39; Si(s) 0.51 -1.10 0.12; Mo(s) -0.42 1.59 -0.04; Si(s) -2.27 -0.57 0.13"}, "run_times": ["a search for a fragment's poses with the learned potential PET-MAD (88 atoms): 192 s on 16 vCPUs (AMD EPYC).", "relaxations with a learned potential, and not DFT (88 atoms): 13 s on one shared H100.", "rev-vdW-DF2 relaxation of a slab, 5 runs (84 to 88 atoms): 23 to 380 s each on 16 vCPUs (AMD EPYC, Intel Xeon).", "rev-vdW-DF2 single point on a slab, with a search for lower electronic states, 3 runs (84 to 88 atoms): 35 to 324 s each on 16 vCPUs (AMD EPYC, Intel Xeon).", "r²SCAN+rVV10 single point on a slab, with a search for lower electronic states, 2 runs (84 to 88 atoms): 251 to 374 s each on 16 vCPUs (Intel Xeon).", "optB88-vdW single point on a slab, with a search for lower electronic states, 2 runs (84 to 88 atoms): 63 to 82 s each on 16 vCPUs (Intel Xeon).", "RPBE single point on a slab, with a search for lower electronic states, 2 runs (84 to 88 atoms): 65 to 101 s each on 16 vCPUs (Intel Xeon).", "rev-vdW-DF2 force constants of an adsorbate by finite differences in the DFT code (88 atoms): 323 s on 16 vCPUs (AMD EPYC)."]}